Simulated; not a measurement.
{"formula": "LiRhO2", "space_group": "Fd-3m", "property": "infrared spectrum", "method": {"name": "r²SCAN, from the harmonic vibrations at Γ and the Born charges", "program": "dft", "known_error": "In our tests of r²SCAN on 200 measured infrared and Raman lines of 41 crystals, half of the frequencies were within 1.6% and nine in ten within 7%, soft ones worst, but no intensity was compared with a measurement."}, "notes": ["By symmetry, the optical modes are A1g + Eg + 2T2g, seen in Raman spectra alone; 5T1u, seen in infrared spectra alone; and 3A2u + 3Eu + T1g + 3T2u, seen in neither.", "Only a few kinds of bond are examined in naming a mode's motion, so it may also stretch others.", "The lines are at their harmonic, transverse frequencies. Stability away from Γ wasn't calculated. Intensities are areas, averaged over directions and for a mole of the formula as it's written. A relative one has the largest as 100, and is null where symmetry forbids the line. Only the main shares of the kinetic energy are given.", "The remaining notes are on the crystal's structure and ground state.", "A real form can lie above another if it is made at high pressure or temperature. DFT can also misrank two forms, as r²SCAN puts rutile above anatase, and hcp Co above bcc.", "In our tests on compounds of Rh, Ir, Pd, Pt or Au with oxygen or a halogen, the gap in r²SCAN was typically 30 to 50% narrower than HSE06's, which may itself be too wide."], "values": {"infrared_active_lines": 5, "strongest_line_cm-1": 473, "its_intensity_km_per_mol": 987, "total_intensity_km_per_mol": 2735, "highest_polar_longitudinal_frequency_cm-1": 621, "lines": [{"frequency_cm-1": 135, "symmetry": "T1u", "relative_intensity": 44, "raman_active": false, "kinetic_energy": "Li 96%", "motion": "stretches Li–O"}, {"frequency_cm-1": 172, "symmetry": "T2u", "relative_intensity": null, "raman_active": false, "kinetic_energy": "Rh 81%, O 16%"}, {"frequency_cm-1": 232, "symmetry": "T2u", "relative_intensity": null, "raman_active": false, "kinetic_energy": "Li 97%", "motion": "stretches Li–O"}, {"frequency_cm-1": 255, "symmetry": "Eu", "relative_intensity": null, "raman_active": false, "kinetic_energy": "Li 49%, Rh 46%", "motion": "stretches Li–O"}, {"frequency_cm-1": 255, "symmetry": "T1u", "relative_intensity": 21, "raman_active": false, "kinetic_energy": "Rh 60%, Li 35%"}, {"frequency_cm-1": 299, "symmetry": "T1u", "relative_intensity": 57, "raman_active": false, "kinetic_energy": "Li 49%, O 28%, Rh 23%", "motion": "stretches Li–O"}, {"frequency_cm-1": 301, "symmetry": "A2u", "relative_intensity": null, "raman_active": false, "kinetic_energy": "Li 76%", "motion": "stretches Li–O"}, {"frequency_cm-1": 320, "symmetry": "Eu", "relative_intensity": null, "raman_active": false, "kinetic_energy": "Li 50%, Rh 49%", "motion": "stretches Li–O"}, {"frequency_cm-1": 386, "symmetry": "A2u", "relative_intensity": null, "raman_active": false, "kinetic_energy": "Rh 85%"}, {"frequency_cm-1": 411, "symmetry": "T2g", "relative_intensity": null, "raman_active": true, "kinetic_energy": "O 100%", "motion": "stretches Rh–O"}, {"frequency_cm-1": 439, "symmetry": "Eu", "relative_intensity": null, "raman_active": false, "kinetic_energy": "O 93%", "motion": "stretches Rh–O"}, {"frequency_cm-1": 441, "symmetry": "T2u", "relative_intensity": null, "raman_active": false, "kinetic_energy": "O 84%, Rh 16%", "motion": "stretches Rh–O"}, {"frequency_cm-1": 466, "symmetry": "Eg", "relative_intensity": null, "raman_active": true, "kinetic_energy": "O 100%", "motion": "stretches Rh–O"}, {"frequency_cm-1": 469, "symmetry": "T1g", "relative_intensity": null, "raman_active": false, "kinetic_energy": "O 100%", "motion": "stretches Rh–O"}, {"frequency_cm-1": 473, "symmetry": "T1u", "relative_intensity": 100, "raman_active": false, "kinetic_energy": "O 66%, Rh 25%", "motion": "stretches Rh–O"}, {"frequency_cm-1": 501, "symmetry": "T1u", "relative_intensity": 55, "raman_active": false, "kinetic_energy": "O 77%, Rh 16%", "motion": "stretches Rh–O"}, {"frequency_cm-1": 527, "symmetry": "A1g", "relative_intensity": null, "raman_active": true, "kinetic_energy": "O 100%", "motion": "stretches Rh–O"}, {"frequency_cm-1": 531, "symmetry": "A2u", "relative_intensity": null, "raman_active": false, "kinetic_energy": "O 73%, Li 21%", "motion": "stretches Rh–O"}, {"frequency_cm-1": 538, "symmetry": "T2g", "relative_intensity": null, "raman_active": true, "kinetic_energy": "O 100%", "motion": "stretches Rh–O"}]}, "structure": {"origin_choice": 2, "cell": {"a": 8.479}, "sites": [["Li", "16c", 0, 0, 0], ["Rh", "16d", 0.5, 0.5, 0.5], ["O", "32e", 0.2571, 0.2571, 0.2571]], "relaxed_in": "r²SCAN", "starting_structure": "a calculated one from the Materials Project"}, "ground_state": {"method": "r²SCAN", "program": "dft", "energy_above_hull_meV_per_atom": 8, "magnetic_order": "none"}, "notes_on_the_results": {"notes": ["The Born charges, as means over directions and each element's atoms, are 1.39 for Li, 2.78 for Rh and −2.08 for O. A line's dipole needn't follow from the mean Born charges, since their principal values run from 1.00 to 1.59 for Li, from 2.08 to 4.17 for Rh and from −2.34 to −1.57 for O. A flat surface's strongest phonon polariton, at which the permittivity is −1, lies at 601 cm⁻¹.", "The remaining notes are on the crystal's structure and ground state.", "The crystal lies 8 meV per atom above another structure of this formula, a measured one (COD 1008161) in space group R-3m."]}, "run_times": {"this_property": ["r²SCAN DFPT Γ-point phonons, permittivity and Born charges with their ground state (16 atoms, 5×5×5 k-mesh, further k-points of its own for the field's response): 34 s on 16 vCPUs (Intel Xeon).", "r²SCAN DFPT Γ-point phonons with their ground state (16 atoms, 7×7×7 k-mesh): 57 s on 16 vCPUs (Intel Xeon).", "Together these used 24 vCPU-minutes."]}}